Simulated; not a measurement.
{"formula": "Ag2PuBr8", "space_group": "C2/m", "property": "refractive index and optical absorption", "method": {"name": "r²SCAN+rVV10 by independent particles, moved to HSE06's gap, without excitons, local fields, phonons or spin–orbit coupling", "program": "dft", "known_error": "We have no test on magnets, and in our tests on 54 other crystals with direct gaps over 1.2 eV, it missed the refractive index measured below the gap by 3% on average."}, "notes": ["Spin–orbit coupling, which is left out, splits a partly filled f shell, and may change the gap and this spectrum markedly.", "The onsets share the error of HSE06's gap. We have no test on such magnets, and in our tests on four magnetic dioxides of actinides HSE06 missed the measured gap by 0.3 eV on average.", "The remaining notes are on the crystal's structure and ground state.", "A partly filled 5f shell has several states in r²SCAN, and a calculation can end in one that is up to 0.1 eV per atom above the lowest, with another gap and another ranking of the magnetic orders.", "r²SCAN puts the filled 5f levels of plutonium too high and the empty ones too low, so the real gap may be much wider than r²SCAN's, as it was by 1.5 to 2 eV in our tests of three dioxides.", "r²SCAN+rVV10 can choose the wrong magnetic order, or give one to a crystal that really has none."], "caution": "Some of these results are doubtful; see the notes after them.", "structure": {"cell": {"a": 10.807, "b": 10.578, "c": 6.885, "beta": 111.67}, "sites": [["Ag", "4i", 0.1458, 0, 0.6022], ["Pu", "2a", 0, 0, 0], ["Br", "4i", 0.2533, 0, 0.3201], ["Br", "4i", 0.4249, 0, 0.8249], ["Br", "8j", 0.0793, 0.1899, 0.7962]], "relaxed_in": "r²SCAN+rVV10", "starting_structure": "a calculated one from the Alexandria database"}, "values": {"refractive_index_at_long_wavelengths": 2.13, "electronic_permittivity": 4.58, "refractive_index_at_589_nm": 2.12, "refractive_index_at_589_nm_by_polarisation": {"at 33° from c": 1.63, "along b": 2.06, "at 55° from a": 2.66}, "birefringence_at_long_wavelengths": 0.432, "birefringence_at_589_nm": 1.023, "abbe_number": null, "onset_of_direct_absorption_at_1_per_μm_eV": 1.83, "onset_above_band_gap_eV": 0.28, "onset_of_direct_absorption_at_10_per_μm_eV": 2.0, "direct_absorption_at_589_nm_per_μm": 7.0, "efficiency_of_an_ideal_solar_cell_0.5_μm_thick_by_direct_absorption_percent": 23.4}, "ground_state": {"method": "r²SCAN+rVV10", "program": "dft", "energy_above_hull_meV_per_atom": 59, "magnetic_order": "antiferromagnetic", "kind_of_order_is_decided_in_this_method": false}, "notes_on_the_results": {"notes": ["Every transition is moved up by 0.89 eV, which makes the least direct gap 1.65 eV, as in HSE06. The band gap in HSE06 is 1.54 eV, and without phonons nothing is absorbed between the two.", "The transition across r²SCAN+rVV10's least direct gap is forbidden or nearly so: its Kane energy 2|p|²/m is under 0.01 eV. No transition at that point up to 3.0 eV higher has a mean Kane energy of 1 eV.", "Some polarisation reaches 1 per μm at 1.75 eV, and at 1.93 eV all of them do, a spread of 0.18 eV. The first polarisation lies along b and the last at 44° from a, 90° apart.", "Up to 9 eV, the mean ε₂, smoothed by 0.1 eV, has 6 peaks, of which the lowest in energy and the most prominent are 1.5 at 2.0 eV, 3.0 at 3.0 eV, 2.9 at 4.0 eV and 3.9 at 5.6 eV.", "Light of 589 nm lies above the direct gap, so the index there is the real part of a complex one, which we haven't tested and which can change fast with the wavelength. The mean index doesn't rise from 656 nm to 486, where it is 2.54 and 2.38, so it has no Abbe number.", "The mean indices, the absorption, its onsets and the efficiency are from n and k averaged over the three principal polarisations, whose permittivities are the eigenvalues of the complex tensor. The electronic permittivity is the mean of those eigenvalues in the static limit, and so needn't be the mean index squared. At 589 nm the three polarisations have indices of 1.65, 2.06 and 2.64, and coefficients 4πk/λ of 14, 2.3 and 4.3 per μm. The principal polarisations aren't all linear here, so their indices differ from those of linear ones, which give the birefringence. The onsets that are given for single polarisations are for linear ones, which needn't be these. Where the polarisations differ much, a real film or powder can be far from their mean, depending on its grains' size and orientation.", "Sunlight (AM1.5G) offers 27.5 mA/cm² above the band gap of 1.54 eV, of which a film 500 nm thick on a mirror, with no reflection at its front, absorbs 20.6 by direct transitions. With only the radiative loss of a perfect absorber with that gap, a film's efficiency would be 23.4%. That is as uncertain as the absorption near the edge.", "The shift exceeds the gap that it corrects, so the strength of the absorption near the edge is uncertain. Where that absorption is strong, the index is uncertain too, even at long wavelengths. In a magnet one shift for all transitions is crude, and those within an ion's own shell, which colour many such crystals, are missing. Local fields would lower the index and the absorption most for light polarised perpendicular to its layers. In our tests on four layered semiconductors, that index less the one within the layers was 0.2 to 0.6 too high, so a large birefringence may be half the real one, and a small one many times too small or of the wrong sign. With Pu, spin–orbit coupling could lower the edge by anything from almost nothing to about 1.2 eV, and no value from this spectrum is corrected for that. If p, d or f levels of Pu form a band edge, spin–orbit coupling mixes them, which can brighten a weak or forbidden transition, though not one that parity forbids, and can shrink the spread between polarisations. r²SCAN+rVV10 misplaces the f levels of Pu, so the transitions from or to them are unreliable.", "The remaining notes are on the crystal's structure and ground state.", "The ground state's moments on plutonium are the spins alone, without the orbital moments that spin–orbit coupling brings. The real moments on plutonium, and their order, may be quite different, or they may vanish.", "The magnetic order is undecided, since the lowest states are too close to rank with confidence."]}, "run_times": {"this_property": ["HSE06 single point with band energies, 2 runs (22 atoms, 12 k-points, bands at 9 k-points, spin-polarised): 17 to 25 min each on 32 vCPUs (Intel Xeon).", "PBEsol+U single point, 2 runs (22 atoms, 4 k-points, spin-polarised): 17 to 57 s each on 4 vCPUs (Intel Xeon).", "PBEsol+U search for the lowest filling of the orbitals (22 atoms, 4 k-points, spin-polarised, light settings): 93 s on 4 vCPUs (Intel Xeon).", "r²SCAN+rVV10 single point with independent-particle optics, 2 runs (22 atoms, 60 k-points, spin-polarised): 1.8 min (1 k-point for the optics, 60 empty bands) and 30 min (150 empty bands, k·p interpolation between the k-points) on 16 vCPUs (Intel Xeon).", "Together these used 31 vCPU-hours."]}}